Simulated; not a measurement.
{"formula": "C12H6Cl2N4O5", "space_group": "P-1", "property": "relaxed structure and formation energy", "method": {"name": "r²SCAN+rVV10", "program": "dft", "known_error": "On molecular and organic crystals with hydrogen in our tests, none with a Hubbard U, it put 14 formation energies 0.1 eV per atom below their measured enthalpies, and made volumes 5% too small, on average. Its competing phases and elements may have used any of our builds. Put on one zero, their energies agreed within 0.13 meV per atom in nine of ten, but about one magnetic run in fifty ended in another state."}, "notes": ["The hull is built from a list of measured and predicted phases of these elements, in the same method. Most of those were relaxed by a learned potential and then loosely by DFT, which in a few left the potential's cell as it was.", "The formation energy leaves out zero-point energy, which matters with so much hydrogen.", "The cohesive energy is relative to free atoms, and not to free molecules.", "An organic compound can lie far above the hull and still keep, since its bonds change only over high barriers.", "The groups are judged by their atoms' distances, and leave out bonds to metals.", "A label such as C1 counts that element's sites, in the structure's order.", "The formation energy is relative to graphite, H₂ molecules, O₂ molecules, N₂ molecules and Cl₂ molecules.", "Our list of phases has no other structure of this formula, so none was compared.", "In a crystal of molecules, the gap in r²SCAN+rVV10 was typically 35 to 45% narrower than by G₀W₀ in our tests."], "structure": {"cell": {"a": 8.039, "b": 9.47, "c": 9.959, "alpha": 80.56, "beta": 69.63, "gamma": 72.9}, "sites": [["C", "2i", 0.0839, 0.0701, 0.1356], ["C", "2i", 0.0852, 0.2708, 0.9565], ["C", "2i", 0.1018, 0.7121, 0.0149], ["C", "2i", 0.1019, 0.9149, 0.8364], ["C", "2i", 0.1003, 0.7067, 0.5096], ["C", "2i", 0.1751, 0.8225, 0.4287], ["C", "2i", 0.1804, 0.1592, 0.0314], ["C", "2i", 0.175, 0.6089, 0.6059], ["C", "2i", 0.1956, 0.8056, 0.9137], ["C", "2i", 0.3324, 0.8336, 0.454], ["C", "2i", 0.335, 0.6216, 0.6204], ["C", "2i", 0.4149, 0.7345, 0.5449], ["H", "2i", 0.1103, 0.5219, 0.6642], ["H", "2i", 0.1559, 0.3436, 0.8763], ["H", "2i", 0.1708, 0.9893, 0.7575], ["H", "2i", 0.3262, 0.1421, 0.0105], ["H", "2i", 0.3399, 0.7929, 0.8958], ["H", "2i", 0.4617, 0.2529, 0.4427], ["O", "2i", 0.0872, 0.2801, 0.6254], ["O", "2i", 0.1536, 0.3866, 0.4108], ["O", "2i", 0.3115, 0.0791, 0.3736], ["O", "2i", 0.3497, 0.9031, 0.1587], ["O", "2i", 0.4198, 0.0674, 0.6434], ["N", "2i", 0.059, 0.3207, 0.5106], ["N", "2i", 0.0852, 0.9226, 0.3431], ["N", "2i", 0.1823, 0.9566, 0.2162], ["N", "2i", 0.4136, 0.9575, 0.3885], ["Cl", "2i", 0.2202, 0.5715, 0.1069], ["Cl", "2i", 0.4363, 0.4967, 0.7336]], "relaxed_in": "r²SCAN+rVV10", "before_relaxation": {"source": "a measured one from the Crystallography Open Database", "space_group": "P-1", "cell": {"a": 8.102, "b": 9.692, "c": 10.248, "alpha": 78.35, "beta": 68.66, "gamma": 71.17}, "sites": [["C", "2i", 0.0846, 0.0679, 0.1369], ["C", "2i", 0.0881, 0.2687, 0.9605], ["C", "2i", 0.0983, 0.7105, 0.0126], ["C", "2i", 0.1013, 0.9139, 0.8373], ["C", "2i", 0.1072, 0.7063, 0.5084], ["C", "2i", 0.1786, 0.8225, 0.431], ["C", "2i", 0.1813, 0.1552, 0.035], ["C", "2i", 0.1817, 0.6057, 0.6032], ["C", "2i", 0.1932, 0.8021, 0.9142], ["C", "2i", 0.3335, 0.8314, 0.4568], ["C", "2i", 0.3376, 0.6187, 0.6203], ["C", "2i", 0.4154, 0.7312, 0.547], ["H", "2i", 0.127, 0.5296, 0.6551], ["H", "2i", 0.1512, 0.3319, 0.8913], ["H", "2i", 0.1642, 0.9772, 0.768], ["H", "2i", 0.3098, 0.1378, 0.0163], ["H", "2i", 0.32, 0.7884, 0.8996], ["H", "2i", 0.477, 0.2608, 0.4415], ["O", "2i", 0.0715, 0.2788, 0.6287], ["O", "2i", 0.1493, 0.3806, 0.4147], ["O", "2i", 0.3135, 0.0746, 0.3707], ["O", "2i", 0.3484, 0.8927, 0.1634], ["O", "2i", 0.4183, 0.0735, 0.6416], ["N", "2i", 0.0502, 0.3185, 0.5136], ["N", "2i", 0.084, 0.9281, 0.3478], ["N", "2i", 0.1809, 0.9535, 0.2202], ["N", "2i", 0.4145, 0.9535, 0.3889], ["Cl", "2i", 0.2155, 0.5653, 0.1038], ["Cl", "2i", 0.439, 0.4916, 0.7329]]}}, "values": {"formation_energy_eV_per_atom": -0.018, "energy_above_hull_meV_per_atom": 569, "cohesive_energy_eV_per_atom": 4.93, "band_gap_eV": 2.25, "gap_is_direct": false, "least_direct_gap_eV": 2.29, "density_g_per_cm3": 1.75, "volume_Å3_per_atom": 11.68, "magnetic_order": "none", "covalent_groups_of_non_metals_per_formula_unit": {"C12H6Cl2N4O5": 1}, "dimensions_of_bonding": 0, "is_polar": false, "nearest_neighbours_Å": {"C–H": 1.08, "O–N": 1.22, "N–N": 1.28, "C–C": 1.38, "C–Cl": 1.72}, "neighbours": {"C1, C5, C6 and C10": "2 C at 1.38 to 1.41 Å and 1 N at 1.38 to 1.46 Å", "C2, C4, C7, C8, C9 and C12": "1 H at 1.08 Å and 2 C at 1.38 to 1.39 Å (C–C–C 118 to 119°)", "C3 and C11": "2 C at 1.38 to 1.39 Å (121 to 122° apart) and 1 Cl at 1.72 to 1.73 Å", "H1, H2, H3, H4, H5 and H6": "1 C at 1.08 Å", "O1, O2, O3, O4 and O5": "1 N at 1.22 to 1.25 Å", "N1 and N4": "2 O at 1.22 to 1.23 Å (124° apart) and 1 C at 1.46 Å", "N2": "1 N at 1.28 Å and 1 C at 1.38 Å (N–N–C 117°)", "N3": "1 O at 1.25 Å, 1 N at 1.28 Å (O–N–N 127°) and 1 C at 1.44 Å", "Cl1 and Cl2": "1 C at 1.72 to 1.73 Å"}, "lowest_mixture_of_other_formulas": [{"formula": "C", "share_of_atoms": 0.322}, {"formula": "NH4Cl", "space_group": "P-43m", "share_of_atoms": 0.31, "formation_energy_eV_per_atom": -0.706, "structure_is_from": "the Materials Project"}, {"formula": "CO2", "space_group": "Pa-3", "share_of_atoms": 0.259, "formation_energy_eV_per_atom": -1.384, "structure_is_from": "the Materials Project"}, {"formula": "N2", "space_group": "P4_2/mnm", "share_of_atoms": 0.086, "formation_energy_eV_per_atom": -0.047, "structure_is_from": "the Materials Project"}, {"formula": "C2Cl6", "space_group": "Pnma", "share_of_atoms": 0.023, "formation_energy_eV_per_atom": -0.301, "structure_is_from": "the Materials Project"}], "energy_above_that_mixture_meV_per_atom": 569}, "measured": ["Measured at 120 K: a = 8.102 Å, b = 9.692 Å, c = 10.248 Å, α = 78.35°, β = 68.66° and γ = 71.17° (Cao et al., Zeitschrift für Kristallographie - New Crystal Structures, 2019; COD 8105782). The relaxed volume is 4.0% smaller. In the measured cell, the relaxed fractional coordinates put every atom within 0.18 Å of its measured place."], "notes_on_the_results": {"notes": ["DFT reaches this structure both by itself and after a learned potential has taken the relaxation's first steps. No distortion of lower symmetry was looked for, except any that an order of spins or orbitals brings, so the crystal may be unstable against one.", "The strongest bonds, judged by their lengths, form separate C₁₂H₆O₅N₄Cl₂ groups, and the shortest contact between those is H–O at 2.20 Å. Between atoms other than H it is O–N at 2.75 Å.", "No moments survive from a start with parallel spins.", "The band gap is indirect, from the zone-boundary point k = (0, 0.5, 0.5) to a point near k = (0.21, −0.24, 0.24). The least direct gap lies at a point near k = (0.2, −0.22, 0.28). Here k is in the reciprocal axes of the conventional cell."]}, "run_times": {"relaxation_and_ground_state": ["The learned potential PET-MAD, first guess at the structure, which DFT may not use (58 atoms): 1.9 min on 4 vCPUs (AMD EPYC).", "r²SCAN+rVV10 single point, 2 runs (58 atoms, spin-polarised): 9 s (12 k-points) and 21 s (18 k-points) on 16 vCPUs.", "r²SCAN+rVV10 relaxation, 5 runs (58 atoms): from 27 s (12 k-points, 7 steps) to 70 s (12 k-points, 15 steps) on 16 vCPUs (Intel Xeon), summing to 3.8 min.", "r²SCAN+rVV10 single point with band energies, 3 runs (58 atoms, 18 k-points): from 30 s (bands at 15 k-points) to 44 s (bands at 31 k-points) on 16 vCPUs (Intel Xeon), summing to 1.8 min.", "Together these used 1.8 vCPU-hours."]}}